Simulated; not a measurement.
{"formula": "MoS2", "space_group": "P6_3/mmc", "property": "point defect", "of": {"defect": "Ru on Mo's site"}, "method": {"name": "HSE06 supercell at one k-point, with the atoms relaxed from where r²SCAN+rVV10 left them after a search in PBEsol, and corrected for its size, with r²SCAN+rVV10's changes of energy in a larger supercell of 114 atoms", "program": "VASP 6.6.1, with our DFT code for the band gap and the permittivities, and pydefect 0.10.1 for the correction", "known_error": "Twelve levels of V to Ni in five semiconductors, none an oxide or halide, lay 0.2 eV too near the valence band on average and up to 0.75; those tests had no larger supercell, no relaxation in the hybrid and no 4d or 5d guest. This method failed a later check on impurities of many sorts, though it would have passed without the cases in Ge. It missed 11 of 52 measured levels, and we allowed at most a fifth. With each missed one put at a band edge, it was off by 17% of the gap on average, and a guess of mid-gap by 24%. That leaves out 54 more, which it hadn't settled or hadn't been run for. Of the 33 in hosts other than Ge it missed 2, and was off by 9%, against that guess's 24%."}, "notes": ["Charges from +2 to −4 were calculated, in a supercell of 54 atoms whose images lie 9.5 Å apart. There, at one mean-value k-point, away from Γ, VASP relaxed 29 defect structures with PBEsol, and then, with r²SCAN+rVV10, the best at each charge that the defect held. A relaxation stops, often at its first step in the second functional, once it is predicted to gain under 4 meV more in the first or 8 meV in the second, and that gain is counted. One that runs out of steps may have up to 50 meV left. The size correction (after Kumagai and Oba) uses a static permittivity of 5.8 to 14.8 by axis.", "Each charge's spin was chosen at a k-point that splits degenerate levels, and in PBEsol unless another came close there, so a higher one may be the true one. Only the nearest neighbours are listed, so longer bonds may be left out."], "caution": "The crystal's structure or ground state is in some doubt; see the notes after the results.", "structure": {"cell": {"a": 3.173, "c": 12.435}, "sites": [["Mo", "2c", "1/3", "2/3", 0.25], ["S", "4f", "1/3", "2/3", 0.6249]], "relaxed_in": "r²SCAN+rVV10", "starting_structure": "a measured one from the Crystallography Open Database"}, "values": {"host_band_gap_eV": 1.45, "stable_charges": [1, 0, -1], "transition_levels": [{"charges": "+1/0", "above_valence_band_eV": 0.37, "below_conduction_band_eV": 1.09}, {"charges": "0/-1", "above_valence_band_eV": 1.26, "below_conduction_band_eV": 0.2}], "capture_of_a_carrier": {"charge_before": 1, "captures": "electron", "zero_phonon_line_eV": 1.09, "relaxation_energy_eV": 0.19, "mean_phonon_energy_meV": 23, "huang_rhys_factor": 8.0, "classical_barrier_to_nonradiative_capture_eV": 1.08, "emission_peak_if_radiative_eV": 0.9, "emission_width_at_300_K_eV": 0.24}}, "ground_state": {"method": "r²SCAN+rVV10", "program": "our DFT code", "energy_above_hull_meV_per_atom": 0, "magnetic_order": "none"}, "notes_on_the_results": {"notes": ["VASP then relaxed the perfect cell and five of the defect's structures in HSE06, on the same lattice but without dispersion forces. The perfect cell's atoms moved by up to 0.02 Å, which gained 0.19 eV, and the defect's structures were given the same moves beforehand. The valence-band top is the perfect cell's highest level, moved by r²SCAN's step from its k-point to the true top. The gap of 1.45 eV is HSE06's by our DFT code on r²SCAN's structure, less the 0.02 eV by which relaxing narrowed it at the cell's k-point.", "With r²SCAN+rVV10, VASP also relaxed the states that are stable or nearly so in a larger supercell, of 114 atoms whose images lie 13.8 Å apart, and corrected them likewise. That changed their energies by +0.03 eV at +2, +0.08 eV at +1, +0.16 eV at 0, +0.09 eV at −1 and +0.12 eV at −2. HSE06 wasn't run in that cell, and its energies at those charges are given the same changes.", "As the Fermi level rises through the gap, the defect's charge goes from +1 to 0, then −1. (+1/0) lies 0.37 eV above the valence-band top and 1.09 eV below the conduction-band bottom. (0/−1) lies 1.26 eV above the valence-band top and 0.20 eV below the conduction-band bottom.", "Counting from the valence-band top, the study from r²SCAN+rVV10's energies, in HSE06's gap of 1.47 eV on r²SCAN's structure, has (+2/+1) at 0.01 eV; (+1/0) at 0.54 eV; (0/−1) at 1.26 eV.", "At a charge of −1, with one unpaired electron and 69% of the atoms' spin on one Mo and one Ru, it has 6 S at 2.32 to 2.39 Å, where Mo had 6 S at 2.39 Å, and lies 0.3 Å off the site. At a charge of 0, it has 6 S at 2.30 to 2.38 Å, where Mo had 6 S at 2.39 Å, and lies 0.3 Å off the site. At a charge of +1, with one unpaired electron and 76% of the atoms' spin on two Mo and one Ru, it has 6 S at 2.33 to 2.38 Å, where Mo had 6 S at 2.39 Å.", "The defect's own relaxation in HSE06 gained 0.00 eV at +2, 0.00 eV at +1, 0.00 eV at 0, 0.03 eV at −1 and 0.01 eV at −2.", "At a charge of +1 the defect can capture an electron from the conduction-band bottom, which frees 1.09 eV. The atoms then move, by 2.0 amu^½ Å in mass-weighted distance, and give 0.19 eV to phonons, so the emission peaks at 0.90 eV. By the forces that set off that motion, the phonons' mean energy is 23 meV, and so the Huang–Rhys factor is 8.0. That makes the band 0.16 eV wide at half its height in the cold, and 0.24 eV at 300 K. The two states' parabolas cross 1.1 eV up, which is the classical barrier to capture without light. Any error in HSE06's gap passes into these energies. Stiff modes rule the phonons' mean energy, so the Huang–Rhys factor is a lower bound. This isn't the light of a transition within Ru's own d or f shells, which wasn't calculated. In our one test, HSE06 put the emission of C in GaN 0.6 eV too low.", "Where Ru has a partly filled d or f shell, its levels are less sure, since its starting structures and spins come from semilocal functionals, and a hybrid too can misplace such a shell. Not every starting structure settled in the search for a distortion that traps a hole at a charge of −2, so a lower state at a charge of −1 may have been missed.", "The functionals r²SCAN+rVV10 and HSE06 agree that this defect can turn positive (a donor level) or negative (an acceptor level), but not on its charges: in r²SCAN+rVV10 it is stable at a charge of +2, +1, 0 and −1; in HSE06 at +1, 0 and −1. A level counts here however deep it is, and needn't dope the crystal. Of the levels that can be compared, (+1/0) differs most: r²SCAN+rVV10 and HSE06 put it 37% and 26% of the way up their gaps, and differ by 11% of the gap. These results aren't independent: the hybrid starts from r²SCAN+rVV10's structures and spins and tries no other charge, and r²SCAN+rVV10 takes HSE06's band edges. The defect wasn't calculated in DD-RSH-CAM.", "Across a series of dopants on Mo's site in this crystal, r²SCAN+rVV10, HSE06 and DD-RSH-CAM agree on the trend of the levels that all three give as values. Among 20 dopants, 224 pairs of those levels have the same charges and lie at least 5% of the gap apart in some functional, and all three put 224 of these pairs in the same order. That leaves out any level that one of them doesn't settle, on which they may agree less. On whether a dopant can turn positive, negative, both or neither anywhere in the gap, they agree for 19 of the 20 whose stable charges all three give.", "The remaining notes are on the crystal's structure and ground state.", "At its size, the gap in r²SCAN+rVV10 is typically 20 to 40% too narrow, by our tests, and can be under half the real one."]}, "run_times": {"this_property": ["Our DFT code, r²SCAN single point, 2 runs (6 atoms): 4 s (98 k-points) and 9 s (432 k-points) on 4 vCPUs (Intel Xeon).", "Our DFT code, r²SCAN single point with band energies, 4 runs (6 atoms): from 7 s (98 k-points, bands at 8 k-points) to 11 s (98 k-points, bands at 79 k-points) on 4 vCPUs (Intel Xeon), summing to 34 s.", "Our DFT code, HSE06 single point with band energies (6 atoms, 243 k-points, bands at 4 k-points): 47 s on 16 vCPUs (Intel Xeon).", "Our DFT code, r²SCAN DFPT Γ-point phonons, permittivity and Born charges with their ground state (6 atoms, 243 k-points, further k-points of its own for the field's response): 12 s on 16 vCPUs (Intel Xeon).", "pydefect, finite-size charge corrections, 37 runs: 1 to 3 s each on 4 vCPUs, summing to 79 s.", "Its runs, timed or not, include those on the perfect crystal, and the semilocal search for the defect's structures."]}}